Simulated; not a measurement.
{"formula": "FeAl", "space_group": "P4/mmm", "property": "relaxed structure and ground state", "method": {"name": "MS2", "program": "VASP 6.6.1", "in_general": "The crystal is relaxed with density functional theory in VASP, a plane-wave PAW code, using MS2, a meta-GGA functional, with spin. DFT starts from a learned potential's guess (PET-MAD or PET-OMat) where that lies near the starting structure, and from the starting structure too where the guess goes far. A few collinear magnetic orders are tried wherever a moment survives, and the relaxation keeps the starting symmetry unless such an order lowers it. All this is at 0 K, for perfectly ordered crystals, without zero-point energy, spin–orbit coupling, a Hubbard U or long-range dispersion forces. VASP gives the energies, forces and stresses, and our own optimiser moves the atoms and the cell, with the stress corrected for the finite cutoff. In our tests, runs on one structure settled in states up to 0.17 eV per atom apart, and volumes were up to 8% too small.", "caveats": ["In our tests on magnetic metals, MS2's runs in VASP on one structure settled in states up to 0.17 eV per atom apart."]}, "structure": {"cell": {"a": 2.932, "c": 2.732}, "sites": [["Fe", "1a", 0, 0, 0], ["Al", "1d", 0.5, 0.5, 0.5]], "relaxed_in": "MS2", "starting_structure": "a measured one from the Crystallography Open Database", "before_relaxation": {"space_group": "Pm-3m", "cell": {"a": 2.91}, "sites": [["Fe", "1a", 0, 0, 0], ["Al", "1b", 0.5, 0.5, 0.5]]}}, "values": {"volume_Å3_per_atom": 11.74, "density_g_per_cm3": 5.86, "formation_energy_eV_per_atom": -0.26, "band_gap_eV": 0.0, "magnetic_order": "antiferromagnetic", "net_spin_moment_μB_per_formula_unit": 0.0, "largest_atomic_spin_moment_μB": 1.28}, "measured": ["Measured at an unlisted temperature, in space group Pm-3m: a = 2.910 Å (Makhlouf et al., Journal of Magnetism and Magnetic Materials 135, 257, 1994; COD 1541193). The relaxed volume is 4.7% smaller. The relaxed crystal is less symmetric than the measured one: its cell's shape differs by strains of up to 4.7%."], "notes_on_the_results": {"notes": ["Relaxed FeAl: space group P4/mmm, 2 atoms in the primitive cell, 11.74 Å³ per atom, 5.86 g/cm³", "The crystal began in space group Pm-3m with 2 atoms in the primitive cell, and lost some of that symmetry.", "Neighbours: Fe has 8 Al at 2.48 Å and 6 Fe (2 at 2.73 and 4 at 2.93 Å). Al has 8 Fe at 2.48 Å and 6 Al (2 at 2.73 and 4 at 2.93 Å).", "Formation energy: −0.260 eV per atom, from ferromagnetic bcc Fe (space group Im-3m) and fcc Al (space group Fm-3m).", "Magnetism: antiferromagnetic, with no net moment. Spins are parallel out to 2.73 Å, and opposed in all of the Fe–Fe pairs at 2.93 Å and in all at 4.01 Å. The spins form alternating (110) layers, 2.1 Å apart. The moments within atomic spheres, whose radii are about 0.4 of each atom's shortest bond and so grow with it, are Fe ±1.28 μB.", "This is the lowest state found from 14 collinear starts. On the structure relaxed from parallel spins, rougher runs with fewer k-points give the states these energies in meV per Fe, by the share of Fe–Fe pairs that are opposed: parallel (0.6 μB on Fe), −40; half at 2.84 Å and half at 4.02 Å (0.7 μB on Fe), −37; this order (2/3 at 2.84 Å and 2/3 at 4.02 Å), −28; all at 2.84 Å and none at 4.02 Å, −24; no moments, 0. With each relaxed and with the full k-points, this state lies 45 meV per Fe below parallel spins. The list leaves out further states, from −23 up.", "Band gap (MS2): none, so it is a metal. The density of states at the Fermi level, averaged over about 0.1 eV, is 0.69 per eV per atom."]}, "run_times": {"this_calculation": ["VASP, MS2 single point, 18 runs (light settings): from 22 s (2 atoms, 2,048 k-points) to 43 min (8 atoms, 512 k-points, spin-polarised) on 4 vCPUs, summing to 1.9 h.", "The learned potential PET-OMat, finite-difference Hessian to precondition DFT's relaxation, 8 runs: from 7 s to 11 s (both of those: 2 atoms) on 4 vCPUs, summing to 70 s.", "VASP, MS2 relaxation, 5 runs (2 atoms): from 45 s (2,048 k-points, 2 steps) to 6.3 min (4,394 k-points, spin-polarised, 3 steps) on 4 vCPUs, summing to 18 min.", "VASP, MS2 relaxation, 3 runs (4 atoms, spin-polarised): from 4.8 min (7×7×7 k-mesh, 4 steps) to 12 min (2,268 k-points, 5 steps) on 16 vCPUs (Intel Xeon), summing to 25 min.", "VASP, MS2 single point with band energies (4 atoms, 2,268 k-points, bands at 228 k-points, spin-polarised): 5.0 min on 16 vCPUs (Intel Xeon).", "Together these used 17 vCPU-hours."]}}